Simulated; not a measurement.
{"material": "Ir(111) on TiN(110) (rock salt structure)", "family": "metal films on conducting carbides and nitrides", "design": {"metal": "Ir(111)", "substrate": "TiN(110)"}, "interface": "Ir(111) on TiN(110) (rock salt structure)", "metal_structure": "fcc", "model": "A clean film on a clean face, at 0 K. It is strained to a common cell with at least six of its atoms to a layer, and never to a smaller one or a multiple of that, even where the two lattices match, so it usually meets the face at many different sites. The work of adhesion is the work to part them, or twice the metal's surface energy if that is less. The contact angle follows from it by the Young–Dupré equation.", "method": "r²SCAN+rVV10 with PAW at 450 eV, in the DFT code. The learned potential PET-MAD searched for the face's reconstruction and the film's placing, and DFT relaxed the lowest that it found, with the ceramic's lower half held and the film's outer layers rigid. There is no dipole correction. Each material's crystal and surface energy, and an insulator's band edges, were calculated once beforehand, and aren't among this design's timed runs.", "check_against_measurements": {"summary": "The work of adhesion was compared with published wetting, mostly read at second hand (Samsonov 1980, Xiao 1996, Nicholas 1998, Frage 2002, and others). Nearly all is of liquid drops, whose works were divided by 0.78, the median ratio of the liquids' measured tensions to the calculated surface energies. Only six pairs on these crystals were scored, too few for a verdict. Changes between Ag, Cu, Co and Ni on TiN were 0.89 J/m² off, against 1.68 for predicting none. The one change of substrate was 2.7 J/m² off, against a single doubtful angle for Co on ZrN, so the least change is supported only for a change of metal. On TiN and TiC, Ag, Cu, Co and Sn came out 0.5 to 1.2 J/m² too high. Pairs that reacted in the laboratory or were disputed were left out, though some are allowed here, such as Co on TiC. The angle was not scored, and the height is unchecked. Those six are all on the rock salt structure. Two that were found later, Cu on Mo₂C and Ag on Ti₂SnC, were missed by 0.1 and 0.2 J/m². The second was calculated to wet fully, so its value is just twice silver's surface energy. The other structures are unchecked, as are films of Sb, Bi and compounds.", "properties": {"work of adhesion": {"bar": "missed, with an error in a change of 1.30 J/m² where at most 0.45 was allowed, on 4 independent changes where 8 were needed", "least_change_taken_as_resolved": "1.5 J/m²"}}}, "work_of_adhesion_J_per_m2": 4.13, "work_to_part_J_per_m2": 4.13, "work_to_part_before_sides_relax_J_per_m2": 4.79, "work_to_part_by_PET_MAD_J_per_m2": 3.61, "contact_angle_degrees": 65, "metal_surface_energy_J_per_m2": 2.91, "ceramic_surface_energy_mean_of_both_faces_J_per_m2": 3.23, "first_layer_above_highest_ceramic_atom_angstrom": 2.09, "first_layer_to_nearest_ceramic_atom": {"Ir–Ti": {"least_angstrom": 2.54, "mean_angstrom": 2.63}, "Ir–N": {"least_angstrom": 2.08, "mean_angstrom": 2.63}}, "area_angstrom2": 63.1, "film_principal_strains": [0.0429, -0.0493], "angle_as_laid_between_film_shortest_in_plane_bond_and_face_shortest_repeat_degrees": 8.9, "k_mesh": [5, 2, 1], "structure_relaxed_by_PET_MAD": {"cell_angstrom": [[2.988, 4.225, 0.0], [-8.963, 8.45, 0.0], [0.0, 0.0, 27.216]], "elements": ["Ti", "Ti", "Ti", "Ti", "Ti", "N", "N", "N", "N", "N", "Ti", "Ti", "Ti", "Ti", "Ti", "N", "N", "N", "N", "N", "Ti", "Ti", "Ti", "Ti", "Ti", "N", "N", "N", "N", "N", "Ti", "Ti", "Ti", "Ti", "Ti", "N", "N", "N", "N", "N", "Ti", "Ti", "Ti", "Ti", "Ti", "N", "N", "N", "N", "N", "Ti", "Ti", "Ti", "Ti", "Ti", "N", "N", "N", "N", "N", "Ir", "Ir", "Ir", "Ir", "Ir", "Ir", "Ir", "Ir", "Ir", "Ir", "Ir", "Ir", "Ir", "Ir", "Ir", "Ir", "Ir", "Ir", "Ir", "Ir", "Ir", "Ir", "Ir", "Ir", "Ir", "Ir", "Ir", "Ir", "Ir", "Ir", "Ir", "Ir", "Ir", "Ir", "Ir", "Ir", "Ir", "Ir", "Ir", "Ir"], "positions_angstrom": [[-4.482, 10.562, 5.639], [-1.494, 6.337, 5.639], [-4.482, 6.337, 5.639], [-7.469, 10.562, 5.639], [-1.494, 2.112, 5.639], [-4.482, 8.451, 5.5], [-1.494, 4.226, 5.5], [-4.482, 4.226, 5.5], [-7.469, 8.451, 5.5], [1.494, 4.226, 5.5], [-5.976, 8.45, 6.86], [-2.988, 4.225, 6.86], [-2.988, 8.45, 6.86], [2.987, 4.225, 6.86], [-0.001, 4.225, 6.86], [-5.975, 10.563, 6.949], [-2.988, 6.338, 6.949], [-5.975, 6.338, 6.949], [-0.0, 2.112, 6.949], [-0.0, 6.338, 6.949], [-4.482, 10.563, 8.447], [-1.494, 6.338, 8.447], [-4.482, 6.338, 8.447], [1.494, 2.113, 8.447], [-1.494, 2.113, 8.447], [-4.482, 8.45, 8.447], [-1.494, 4.225, 8.447], [-4.482, 4.225, 8.447], [-7.469, 8.45, 8.447], [1.494, 4.225, 8.447], [-5.979, 8.46, 9.938], [-2.991, 4.211, 9.952], [-2.992, 8.441, 9.938], [-0.002, 0.019, 9.95], [-0.002, 4.228, 9.959], [-5.977, 10.572, 9.939], [-2.987, 6.328, 9.937], [-5.98, 6.336, 9.925], [-0.005, 2.121, 9.974], [0.008, 6.333, 9.973], [-4.482, 10.562, 11.442], [-1.521, 6.323, 11.482], [-4.497, 6.326, 11.43], [1.521, 2.13, 11.492], [-1.49, 2.123, 11.554], [-4.489, 8.445, 11.439], [-1.51, 4.212, 11.493], [-4.508, 4.205, 11.458], [-7.448, 8.466, 11.456], [1.516, 4.248, 11.487], [-5.949, 8.405, 12.94], [-3.047, 4.236, 12.93], [-3.025, 8.444, 12.938], [-5.913, 12.665, 12.926], [0.017, 4.235, 12.946], [-5.922, 10.593, 12.833], [-3.05, 6.314, 12.819], [-5.98, 6.329, 12.799], [0.076, 2.162, 12.903], [-0.067, 6.313, 12.887], [-2.79, 15.143, 14.915], [-4.263, 13.024, 15.148], [-7.038, 13.391, 15.151], [-5.439, 15.378, 14.937], [-7.944, 16.25, 15.192], [-10.7, 16.626, 15.15], [-6.592, 18.477, 14.888], [-9.24, 18.755, 14.9], [-3.013, 10.609, 14.881], [-1.508, 12.722, 15.152], [-1.462, 14.278, 17.28], [-2.937, 12.131, 17.334], [-5.647, 12.529, 17.347], [-4.15, 14.665, 17.277], [-6.806, 15.038, 17.322], [-9.457, 15.561, 17.333], [-5.367, 17.183, 17.338], [-8.017, 17.731, 17.301], [-10.714, 18.119, 17.286], [-9.191, 20.196, 17.336], [-3.175, 9.066, 19.502], [-1.681, 11.179, 19.502], [-4.37, 11.602, 19.502], [-2.876, 13.714, 19.502], [-5.565, 14.137, 19.502], [-8.254, 14.559, 19.502], [-4.071, 16.249, 19.502], [-6.76, 16.672, 19.502], [-9.449, 17.094, 19.502], [-7.955, 19.207, 19.502], [-2.776, 15.263, 21.716], [-4.27, 13.151, 21.716], [-6.959, 13.573, 21.716], [-5.465, 15.686, 21.716], [-8.154, 16.108, 21.716], [-10.843, 16.531, 21.716], [-6.66, 18.221, 21.716], [-9.349, 18.644, 21.716], [-3.075, 10.616, 21.716], [-1.581, 12.728, 21.716]]}, "structure_relaxed_by_DFT": {"cell_angstrom": [[2.988, 4.225, 0.0], [-8.963, 8.45, 0.0], [0.0, 0.0, 27.216]], "elements": ["Ti", "Ti", "Ti", "Ti", "Ti", "N", "N", "N", "N", "N", "Ti", "Ti", "Ti", "Ti", "Ti", "N", "N", "N", "N", "N", "Ti", "Ti", "Ti", "Ti", "Ti", "N", "N", "N", "N", "N", "Ti", "Ti", "Ti", "Ti", "Ti", "N", "N", "N", "N", "N", "Ti", "Ti", "Ti", "Ti", "Ti", "N", "N", "N", "N", "N", "Ti", "Ti", "Ti", "Ti", "Ti", "N", "N", "N", "N", "N", "Ir", "Ir", "Ir", "Ir", "Ir", "Ir", "Ir", "Ir", "Ir", "Ir", "Ir", "Ir", "Ir", "Ir", "Ir", "Ir", "Ir", "Ir", "Ir", "Ir", "Ir", "Ir", "Ir", "Ir", "Ir", "Ir", "Ir", "Ir", "Ir", "Ir", "Ir", "Ir", "Ir", "Ir", "Ir", "Ir", "Ir", "Ir", "Ir", "Ir"], "positions_angstrom": [[-4.482, 10.562, 5.639], [-1.494, 6.337, 5.639], [-4.482, 6.337, 5.639], [-7.469, 10.562, 5.639], [-1.494, 2.112, 5.639], [-4.482, 8.451, 5.5], [-1.494, 4.226, 5.5], [-4.482, 4.226, 5.5], [-7.469, 8.451, 5.5], [1.494, 4.226, 5.5], [-5.976, 8.45, 6.86], [-2.988, 4.225, 6.86], [-2.988, 8.45, 6.86], [2.987, 4.225, 6.86], [-0.001, 4.225, 6.86], [-5.975, 10.563, 6.949], [-2.988, 6.338, 6.949], [-5.975, 6.338, 6.949], [-0.0, 2.112, 6.949], [-0.0, 6.338, 6.949], [-4.482, 10.563, 8.447], [-1.494, 6.338, 8.447], [-4.482, 6.338, 8.447], [1.494, 2.113, 8.447], [-1.494, 2.113, 8.447], [-4.482, 8.45, 8.447], [-1.494, 4.225, 8.447], [-4.482, 4.225, 8.447], [-7.469, 8.45, 8.447], [1.494, 4.225, 8.447], [-5.969, 8.456, 9.959], [-2.993, 4.208, 9.962], [-2.99, 8.444, 9.959], [0.006, 0.016, 9.961], [-0.0, 4.225, 9.962], [-5.969, 10.573, 9.937], [-2.994, 6.327, 9.938], [-5.975, 6.338, 9.93], [0.0, 2.12, 9.957], [0.0, 6.33, 9.959], [-4.465, 10.57, 11.448], [-1.526, 6.317, 11.478], [-4.5, 6.326, 11.448], [1.523, 2.131, 11.479], [-1.49, 2.114, 11.518], [-4.48, 8.45, 11.434], [-1.508, 4.207, 11.471], [-4.504, 4.2, 11.446], [-7.441, 8.472, 11.444], [1.519, 4.242, 11.465], [-5.942, 8.449, 12.92], [-3.037, 4.208, 12.908], [-3.012, 8.45, 12.909], [-5.917, 12.68, 12.907], [0.014, 4.227, 12.899], [-5.917, 10.606, 12.836], [-3.047, 6.293, 12.841], [-5.975, 6.338, 12.84], [0.067, 2.168, 12.861], [-0.066, 6.291, 12.868], [-2.772, 15.103, 14.92], [-4.258, 13.009, 15.094], [-6.979, 13.326, 15.122], [-5.462, 15.373, 14.924], [-7.956, 16.26, 15.145], [-10.689, 16.589, 15.103], [-6.523, 18.436, 14.907], [-9.198, 18.712, 14.913], [-3.005, 10.584, 14.92], [-1.479, 12.682, 15.097], [-1.468, 14.245, 17.241], [-2.934, 12.098, 17.291], [-5.646, 12.503, 17.307], [-4.156, 14.632, 17.238], [-6.817, 15.006, 17.272], [-9.451, 15.539, 17.298], [-5.366, 17.15, 17.281], [-8.014, 17.704, 17.27], [-10.724, 18.092, 17.253], [-9.183, 20.159, 17.296], [-3.188, 9.049, 19.465], [-1.694, 11.162, 19.465], [-4.383, 11.584, 19.465], [-2.889, 13.697, 19.465], [-5.578, 14.12, 19.465], [-8.267, 14.542, 19.465], [-4.084, 16.232, 19.465], [-6.773, 16.655, 19.465], [-9.462, 17.077, 19.465], [-7.968, 19.19, 19.465], [-2.79, 15.246, 21.679], [-4.284, 13.134, 21.679], [-6.972, 13.556, 21.679], [-5.479, 15.669, 21.679], [-8.167, 16.091, 21.679], [-10.856, 16.514, 21.679], [-6.674, 18.204, 21.679], [-9.362, 18.626, 21.679], [-3.088, 10.599, 21.679], [-1.595, 12.711, 21.679]]}, "run_times": ["search of a film's placings with PET-MAD (100 atoms): 69 s on 16 vCPUs (AMD EPYC).", "r²SCAN+rVV10 relaxation of a slab, 5 runs (40 to 100 atoms): 25 to 252 s each on 16 vCPUs (AMD EPYC, Intel Xeon)."]}